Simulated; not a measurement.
{"formula": "CsMnZrSe3", "space_group": "Cmcm", "property": "orbital make-up of the electronic states", "method": {"name": "r²SCAN+rVV10, with Löwdin's projections of the states", "program": "our DFT code", "known_error": "In our tests on 61 crystals, our DFT code and VASP agreed within 0.05 eV on a centre and 1 point on a share nine times in ten, but another choice of orbitals often changes a share by 10 to 60% of itself, and typically moves a centre by 0.1 eV, or by 0.3 for an early metal's d and 0.7 for a metal's p."}, "notes": ["Our DFT code projects the states on free atoms' orbitals, made orthogonal by Löwdin's method, and our own script averages over energy, so counts and shares are approximate.", "A shell's centre is the mean energy of the middle 80% of its filled states, over all its element's atoms, and its marks are the means around their 10% and 90% points. Its count includes its share of the bonds, so a formally empty shell has one too.", "Energies are from the Fermi level, and states are counted down to −12 eV, or −17 for Cs 5p, Zr 4d and Se 4p. A shell may have gaps between its marks, so its centre is a mean and needn't be a level. Weight in a distant band can pull a mark far out, and the centre too.", "Densities of states are of both spins, and are converged to about 5%, except beside narrow peaks and in dips. Those at the Fermi level are averaged over about 0.1 eV, so beside a steep edge they take in its tail.", "The empty d shell of Cs isn't projected on, though those of Ca, Sr and Ba are. So the other atoms' figures take in part of that weight, and can read up to about a fifth higher than they would beside one of those three.", "The rest of the states lies in shells that aren't named, such as most elements' outer s, or in no orbital, as between the atoms. Most metals' empty p shells aren't projected on, so their neighbours' counts and shares take in part of that weight.", "These states are calculated without spin–orbit coupling, which would split Cs 5p and Se 4p.", "The remaining notes are on the crystal's structure and ground state.", "Without a U, r²SCAN+rVV10 can turn an insulating sulfide or selenide with moments into a metal, as r²SCAN did GaV₄S₈ in our tests, though most such metals had no gap in HSE06 either.", "r²SCAN+rVV10 can give a metal moments that are too large, or that the real one lacks, and can choose the wrong order."], "caution": "The crystal's structure or ground state is in some doubt; see the notes after the results.", "structure": {"cell": {"a": 3.969, "b": 15.981, "c": 10.381}, "sites": [["Cs", "4c", 0, 0.2577, 0.25], ["Mn", "4c", 0, 0.538, 0.25], ["Zr", "4a", 0, 0, 0], ["Se", "4c", 0, 0.9431, 0.25], ["Se", "8f", 0, 0.3834, 0.5467]], "relaxed_in": "r²SCAN+rVV10", "starting_structure": "a calculated one from the Open Quantum Materials Database"}, "values": {"filled_shells": {"Cs 5p": {"electrons_per_atom": 6.0, "centre_eV": -9.69, "lower_mark_eV": -10.1, "upper_mark_eV": -9.3}, "Mn 3d": {"electrons_per_atom": 5.5, "centre_eV": -3.41, "lower_mark_eV": -5.0, "upper_mark_eV": -1.4}, "Zr 4d": {"electrons_per_atom": 2.9, "centre_eV": null, "lower_mark_eV": null, "upper_mark_eV": -0.4}, "Se 4p": {"electrons_per_atom": 4.8, "centre_eV": -3.83, "lower_mark_eV": -5.4, "upper_mark_eV": -2.0}}, "states_at_the_fermi_level_per_eV_per_atom": 0.29, "mean_states_per_eV_per_atom_in_ranges_from_the_fermi_level": {"−1.5 to 0 eV": 0.21, "−0.3 to 0 eV": 0.21, "0 to 0.3 eV": 0.32, "0 to 1.5 eV": 0.48}, "shares_at_the_fermi_level_percent": {"Zr 4d": 63, "Mn 3d": 19, "Se 4p": 11, "the rest": 7}, "states_at_the_fermi_level_per_eV_per_atom_of_its_element": {"Mn 3d": 0.33, "Zr 4d": 1.08, "Se 4p": 0.063}}, "ground_state": {"method": "r²SCAN+rVV10", "program": "our DFT code", "energy_above_hull_meV_per_atom": 20, "magnetic_order": "ferrimagnetic", "kind_of_order_is_decided_in_this_method": false}, "notes_on_the_results": {"notes": ["Part of Zr 4d lies far down, among the s bands, which pull its lower mark down to −8.9 eV, and can pull its centre too, which comes out at −3.44 eV, so neither is given as a value.", "Within 1.5 eV of the Fermi level the density of states, per eV and atom and averaged over about 0.1 eV, is highest (1.11) at the upper end of that range. Within 1.5 eV of the Fermi level it is lowest (0.074) at −0.90 eV.", "The remaining notes are on the crystal's structure and ground state.", "The magnetic order is undecided, since the lowest states are too close to rank with confidence."]}, "run_times": {"this_property": ["Our DFT code, r²SCAN+rVV10 single point with density of states (12 atoms, 324 k-points, 2,023-point k-mesh for the density of states, spin-polarised): 5.4 min on 16 vCPUs (Intel Xeon)."]}}